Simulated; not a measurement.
{"formula": "BiCdO3", "space_group": "R3", "property": "spin–orbit splittings at the band edges", "method": {"name": "r²SCAN with spin–orbit coupling", "program": "dft", "known_error": "In our tests on 11 semiconductors with no atom heavier than tellurium, r²SCAN's split-off energies were typically 5% under the measured ones (in Carrier and Wei, arXiv:cond-mat/0403409), while its gaps are usually too narrow, and its spin splittings have had only one test against measurement (Sakano et al., arXiv:1205.3005)."}, "notes": ["The bands, and so the gap, were made self-consistent with spin–orbit coupling, with no atom moved.", "Coordinates of k are in the reciprocal axes of the conventional cell.", "The remaining notes are on the crystal's structure and ground state.", "The gap of an oxide of Zn, Cd, In or tetravalent Sn in r²SCAN is often half the real one."], "values": {"r²SCAN_gap_without_the_coupling_eV": 1.16, "r²SCAN_gap_with_the_coupling_eV": 1.14, "valence_top_at": "near k = (0.33, −0.25, 1.46)", "conduction_bottom_at": "near k = (0.02, 0.02, 0)", "valence_spin_splitting_meV": 4, "conduction_spin_splitting_meV": 9, "conduction_spin_splitting_coefficient_α_eV_Å": 0.1}, "structure": {"cell": {"a": 5.816, "c": 14.757}, "sites": [["Bi", "3a", 0, 0, 0], ["Bi", "3a", 0, 0, 0.287], ["Cd", "3a", 0, 0, 0.5045], ["Cd", "3a", 0, 0, 0.7756], ["O", "9b", 0.013, 0.3828, 0.5547], ["O", "9b", 0.023, 0.7338, 0.3811]], "relaxed_in": "r²SCAN", "starting_structure": "a calculated one from the Materials Project"}, "ground_state": {"method": "r²SCAN", "program": "dft", "energy_above_hull_meV_per_atom": 22, "magnetic_order": "none"}, "notes_on_the_results": {"notes": ["Without the coupling, neither edge is a threefold level that lies clear of the other bands, so no split-off energy is given.", "Spins at the valence edge: the band's two branches lie 3.9 meV apart. The edge is a valley away from the k-points at which time reversal makes them meet, so it has no linear coefficient.", "Spins at the conduction edge: the band's two branches lie 9.2 meV apart. The edge lies 0.045 Å⁻¹ from Γ, where time reversal makes them meet, and 1.5 meV lower than the band there. Near Γ they part by 2αk, with a linear coefficient α of 0.10 eV Å across [0 0 1] and next to nothing along it. The spins circle round the point at right angles to k, in Rashba's pattern. Their component along any one axis makes up at most 50% of their squared length, with each direction of k weighted by its splitting squared. Rashba's pattern makes up 85% of the spins' squared length, with the same weights.", "The remaining notes are on the crystal's structure and ground state.", "Another structure of this formula, one from our own calculations in space group R3 too but with its atoms arranged differently, lies 17 meV per atom below the crystal."]}, "run_times": {"this_property": ["r²SCAN+SOC single point with band energies (10 atoms, 4×4×4 k-mesh, with a search for the band edges over many further k-points): 28 s on 16 vCPUs (Intel Xeon)."]}}